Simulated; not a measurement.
{"step": "SiF2I* → SiF2* + I*", "face": "CsCl-type RuSi(110)", "about": "Part of a network of reactions for the thermal atomic layer deposition of RuSi on itself. The slab was cut from the crystal at rev-vdW-DF2's lattice (a = 2.931 Å), and is 6.3 Å thick, with its lowest 50% of atoms held and Ru and Si outermost. In rev-vdW-DF2 it had the lowest surface energy of 8 endings of 5 low-index faces that aren't polar, each in its smallest cell, at chemical potentials midway between those of the film's equilibria with its two neighbouring solids. In rev-vdW-DF2's tests of this slab with Cl, CO and an adatom, a finer k-mesh than the energies' moved an energy of adsorption by up to 0.03 eV (1.5%), a wider cell (where the site was the same) by 0.02 eV (1.1%), and more held layers by 0.04 eV (2.2%), where the percentages are of those energies' mean size. The film is taken to be this form of the crystal, though it may grow in another, or be amorphous.", "method": "Plane-wave PAW DFT in our DFT code. rev-vdW-DF2 made the structures and vibrations, from starts that learned potentials proposed, and r²SCAN+rVV10, optB88-vdW and RPBE are single points on those structures. optB88-vdW is close kin to rev-vdW-DF2, so their agreement shows little, and RPBE has no dispersion, so it binds large fragments too weakly. A star marks what is adsorbed. Each fragment is alone in its cell on a clean face, where a film that grows is crowded and rough. Energies are electronic, with no zero-point energy unless they say so. The slab is Ru32Si32, with its lowest 32 atoms held, in a cell of 0.97 nm² by 22.5 Å, with a dipole correction. Its k-mesh is 2×2 shifted for structures and 3×3 for energies, which are extrapolated from a Gaussian smearing of 0.2 eV. Each energy had a search for lower electronic states. rev-vdW-DF2's also tested for a magnet, and the other methods have spin only where it found one. Wavenumbers are with the slab held still, so by the reduced mass the stretch of a bond to one of its atoms is too low, by up to about half where that atom is much the lighter. Reactants and products are each at their lowest found, and apart, from runs that aren't among those timed here. Atoms count as bonded within 1.22 times the sum of their covalent radii plus 0.1 Å, and hollows of different stacking aren't told apart.", "search": "The learned potential PET-MAD began 18 scans and 40 guesses with the bonds half made, and refined the lowest, which it also tried at 24 other places. Another learned potential climbed from 32 copies of the lowest tops. DFT tried 3 of the lowest paths, and a lower one may exist. Moves between sites and conformers are taken to be faster than the step. One calculator jumped between all these structures, which is the likely cause of any warning on its trajectory's energy.", "known_errors": ["Against 15 barriers of small molecules on Ru, Rh, Ir and NiAl, derived from measurements (three are those of functionals that match molecular beams, one of them RPBE), the mean absolute error was 0.41 eV (46% of the mean size) in rev-vdW-DF2, 0.50 (55%) in r²SCAN+rVV10, 0.35 (39%) in optB88-vdW and 0.16 (18%) in RPBE. On average rev-vdW-DF2 put the 7 from the gas 0.56 eV (77%) too low, the 5 splittings on the surface 0.29 eV (31%) too low and the 3 recombinations 0.28 eV (22%) too high. In rev-vdW-DF2, 29 differences between them of over 0.2 eV (0.87 on average) were 58% off, and 86% had the right sign. So rev-vdW-DF2 missed our pass mark (0.2 eV and 25%, with differences under 50% off and 85% right in sign). RPBE met it. Trends between faces are barely tested. No measured case had a halogen, a precursor or a large ligand, or was on Mo or a silicide.", "A random 162 steps were searched again on PET-MAD alone, about three times as hard and from another seed. In rev-vdW-DF2 its top was over 0.1 eV lower (about 14% of a typical barrier) in 24, and that much higher in 11. Only 10 of the lower ones were converged saddles that lead to the products, and those were at most 0.5 eV lower.", "As a test of the program alone, VASP made r²SCAN+rVV10 single points on the same structures for 1099 steps of smaller fragments without spin. Its barriers differed from our DFT code's by a mean 0.004 eV (0.6% of their mean size), and by at most 0.03."], "outcome": "The top is a saddle that was converged on DFT's forces, with a negative curvature along its mode. DFT relaxations from its two sides gave the structures before and after it. Those could stop at 0.05 eV/Å, so either may be a shelf and no true minimum.", "top_above_the_reactants_eV": {"rev-vdW-DF2": 0.23, "r²SCAN+rVV10": 0.26, "optB88-vdW": 0.26, "RPBE": 0.28, "range": "0.05 eV, 19% of their mean size (0.03 eV without RPBE)"}, "reaction_energy_eV": {"rev-vdW-DF2": -0.12, "r²SCAN+rVV10": -0.09, "optB88-vdW": -0.05, "RPBE": -0.05, "range": "0.07 eV, of values near zero (0.07 eV without RPBE)", "signs": "agree"}, "rates": {"about": "By transition-state theory, at kT/h over the highest in free energy of the top and the two sides, with no tunnelling, diffusion or count of equivalent paths. Where two fragments meet, a constant is per site, and is to be multiplied by both coverages. The adsorbate's atoms vibrate harmonically on a rigid slab, with imaginary modes and those under 50 cm⁻¹ raised to that, which understates the entropy of what is loosely bound.", "°C": [200, 300, 400], "forward": {"rev-vdW-DF2_zero_point_change_to_the_top_eV": -0.01, "rev-vdW-DF2_prefactor_over_the_top_at_300_°C_per_s": "4.3e+12", "log10_rate_constant_per_s": {"rev-vdW-DF2": [10.3, 10.7, 11.0], "r²SCAN+rVV10": [10.0, 10.5, 10.8], "optB88-vdW": [10.0, 10.5, 10.8], "RPBE": [9.8, 10.3, 10.7], "range": [0.5, 0.4, 0.3], "range_without_RPBE": [0.3, 0.2, 0.2]}}, "backward": {"rev-vdW-DF2_zero_point_change_to_the_top_eV": 0.0, "rev-vdW-DF2_prefactor_over_the_top_at_300_°C_per_s": "2.8e+12", "log10_rate_constant_per_s": {"rev-vdW-DF2": [8.8, 9.4, 9.9], "r²SCAN+rVV10": [8.8, 9.4, 9.9], "optB88-vdW": [9.2, 9.8, 10.2], "RPBE": [8.9, 9.6, 10.0], "range": [0.4, 0.4, 0.3], "range_without_RPBE": [0.4, 0.4, 0.3]}}}, "in_rev-vdW-DF2": {"apart": {"SiF2I*": "Si to 1 Ru; I to 1 Ru", "SiF2*": "Si to 2 Ru and 2 Si", "I*": "I to 2 Ru"}, "along_the_path": {"before": {"eV_against_the_top_on_the_structures_mesh": -0.13, "parting_Si2–I4_Å": 2.77, "bonded": "Si to 1 Ru; I to 1 Ru"}, "top": {"eV_against_the_top_on_the_structures_mesh": 0.0, "parting_Si2–I4_Å": 3.17, "bonded": "Si to 1 Ru; I to 2 Ru and 1 Si"}, "after": {"eV_against_the_top_on_the_structures_mesh": -0.02, "parting_Si2–I4_Å": 3.72, "bonded": "Si to 1 Ru; I to 2 Ru and 1 Si"}}, "at_the_top": {"bonds_to_the_slab_Å": {"Si2–Ru(s)": [2.28], "I4–Ru(s)": [2.78, 3.19], "I4–Si(s)": [3.07]}, "own_bonds_Å": {"F1–Si2": 1.6, "Si2–F3": 1.6}, "bader_charge_e": -0.01, "bader_charges_e": {"F1": -0.86, "Si2": 1.96, "F3": -0.86, "I4": -0.24}, "work_function_eV": {"clean": 5.14, "with_it": 5.29}, "d_band_centre_of_the_bonded_atoms_when_clean_eV": -1.33, "largest_move_of_a_slab_atom_Å": 0.17, "wavenumbers_cm-1": "29i 41 53 63 103 108 171 190 206 363 831 867", "structure_Å": "F1 0.00 0.00 3.15; Si2 -1.04 -0.78 2.21; F3 -1.94 -1.59 3.26; I4 -3.07 1.65 2.44; Ru(s) -0.76 -1.25 0.00; Si(s) -1.53 1.12 -0.16; Ru(s) -2.42 3.48 -0.09; Ru(s) -4.10 1.15 -0.10"}}, "run_times": ["a search for a fragment's poses with the learned potential PET-MAD (68 atoms): 301 s on 16 vCPUs (Intel Xeon).", "a search for a step's saddles with the learned potential PET-MAD (68 atoms): 492 s on 16 vCPUs (Intel Xeon).", "rev-vdW-DF2 search for a saddle and its ends in our DFT code, with the learned potential PET-MAD choosing the steps, 2 runs (68 atoms): 169 to 273 s each on 16 vCPUs (AMD EPYC).", "rev-vdW-DF2 relaxation of a slab in our DFT code (64 atoms): 22 s on 16 vCPUs (AMD EPYC).", "rev-vdW-DF2 single point on a slab in our DFT code, with a search for lower electronic states, 3 runs (64 to 68 atoms): 13 to 275 s each on 16 vCPUs (AMD EPYC, Intel Xeon).", "r²SCAN+rVV10 single point on a slab in our DFT code, with a search for lower electronic states, 2 runs (64 to 68 atoms): 57 to 180 s each on 16 vCPUs (AMD EPYC, Intel Xeon).", "optB88-vdW single point on a slab in our DFT code, with a search for lower electronic states, 2 runs (64 to 68 atoms): 25 to 75 s each on 16 vCPUs (AMD EPYC).", "RPBE single point on a slab in our DFT code, with a search for lower electronic states, 2 runs (64 to 68 atoms): 15 to 68 s each on 16 vCPUs (AMD EPYC, Intel Xeon).", "searches for saddles and their ends with a learned potential, and not DFT (68 atoms): 9 s on one shared H100.", "rev-vdW-DF2 force constants of an adsorbate by finite differences in our DFT code (68 atoms): 217 s on 16 vCPUs (AMD EPYC)."]}